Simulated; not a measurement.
{"what": "Modifying a surface, as before an etch: added S, on bare Mo(100)", "coverage": "4 S atoms in the cell, which is 5.1 per nm², or 1/2 for each (1×1) cell of the unreconstructed face", "series": "The coverage changes, through 1, 2, 4, 6, 8 and 12 in the cell.", "method": "Plane-wave PAW DFT in our DFT code, with a smooth cutoff centred on 570 eV, a shifted 4×4 mesh, a dipole correction, and Gaussian smearing of 0.2 eV, extrapolated to zero. Slabs and gases were relaxed in r²SCAN+rVV10. RPBE and rev-vdW-DF2 are single points on the r²SCAN+rVV10 structures and lattice, and of those only rev-vdW-DF2 has dispersion. The cell keeps the untreated lattice, so a modified layer can be strained. Energies have no zero-point, thermal or spin–orbit terms, and none is a barrier. Each slab's energy had a search for lower electronic states, spin-polarised ones included. Each gas is the lowest of a few shapes, in each functional's own lowest spin, which needn't be the measured ground state.", "starting_surface": "Mo₅₆, over 79.1 Å². The slab was cut from the bulk crystal, with 7 atomic layers. The lowest 2 are held at the bulk's places. It lacks any reconstruction that needs a larger cell or another number of atoms, which the real clean face can have.", "search": "Basin hopping with short anneals, on the learned potentials PET-MAD-XS and PET-MAD-S (1.6), which have no spin, tried 7,856 structures, with the added atoms on the surface, in its bonds and beneath it. The surface's own atoms could move, but none was added or lost. A structure didn't count if a molecule had come off, if two like added atoms had bonded, if one lay among the held atoms, or if it stood over 6 Å above the starting top. DFT calculated 2 of them and relaxed 1, with PET-MAD-S choosing the optimiser's steps. The lowest in this cell needn't be the real surface's form, nor one that it can reach.", "known_errors": "This kind's check against measurements passed for structures, and missed for energies and levels. In r²SCAN+rVV10, 25 bond lengths of adatoms on metals, Si and Ge were off by a mean 1.3% (0.03 Å), and the commonest site was right in all 30 layers, though for I on Ni(100) the lowest structure was a rebuilt one, and not the measured overlayer. It overbound H, O, Cl and I on metals by a mean 12% of the bond to the free atom (0.41 eV in 14 cases, against a mark of 8%), and by 28% in the four with a halogen. On those 14, rev-vdW-DF2 erred by 12% and RPBE by 5%. They take the lowest calculated coverage, which can be below the measured one. In r²SCAN+rVV10, eight changes of a work function, ionisation energy or electron affinity were off by a mean 38% (0.51 eV, against a mark of 25%), and 11 of 12 measured signs were right. The largest error was 87% (2.6 eV), for O on diamond, where the search found a rebuilt layer that the real surface needn't have. Against nine measured enthalpies of reactions among main-group gases, the bare electronic energies were off by a mean 2% (0.16 eV) in r²SCAN+rVV10, 8% in RPBE, 5% in rev-vdW-DF2 and 2% in HSE06. Against four of tungsten's fluorides, which also lack spin–orbit coupling, r²SCAN+rVV10 overbound by a mean 7% (0.9 eV). Removal energies haven't been checked against measurements, and aren't etch rates. They can jump by several eV between coverages, with how well the hole heals. Of about 1,600 whose remaining atoms another calculation also reached, a fifth were over 10% lower with the rest in its lowest known form. RPBE's removal energies can be far below the others'. In one test each on Si, TiN and HfO₂, relaxing the slabs in RPBE at its own volume raised them by 1, 5 and 19% (up to 0.65 eV), which closed under a fifth of that difference. A second search, twice as hard and from another seed, ended over 0.05 eV a cell above or below the first in 3 of 78 plain overlayers, and in 33 of 76 rebuilt layers. Those 33 differed by a median 3% of the mean reaction energy (0.04 eV), and four by over 10%. On the same structures and one k-point, VASP differed from our DFT code by a mean 0.7% in both 173 reaction energies (0.01 eV) and 100 removal energies (0.03 eV). ", "doubts": ["Some of these results are doubtful; see the notes after them."], "lowest_structure_in_r²SCAN+rVV10": "The added atoms lie on the surface, and break none of its back bonds.", "reaction_energies_eV (negative is downhill)": [{"reaction": "1/2 S₂(g) → S(surface)", "mean_from_the_starting_surface": {"r²SCAN+rVV10": -4.55, "RPBE": -3.74, "rev-vdW-DF2": -4.3}, "methods_on_its_sign": "they agree", "mean_from_2_to_4_in_the_cell": {"r²SCAN+rVV10": -4.54, "RPBE": -3.65, "rev-vdW-DF2": -4.24}}, {"reaction": "S(g) → S(surface)", "mean_from_the_starting_surface": {"r²SCAN+rVV10": -6.98, "RPBE": -6.08, "rev-vdW-DF2": -6.76}, "methods_on_its_sign": "they agree"}, {"reaction": "H₂S(g) → S(surface) + H₂(g)", "mean_from_the_starting_surface": {"r²SCAN+rVV10": -3.73, "RPBE": -2.97, "rev-vdW-DF2": -3.53}, "methods_on_its_sign": "they agree"}], "taking_off_an_atom": {"about": "The energy to take one atom of the surface into the gas, alone or with ligands from within 5 Å. PET-MAD-S ranked up to 12 unlike atoms that have enough within that reach, mostly with only their own and the nearest others, and DFT relaxed what the easiest of those left behind. That had no further search, so each value is an upper bound on its reaction's energy in this cell. A lone atom was taken from a modified site. Bonds and moves are net changes, since a like atom can drop into the hole. Only these products were tried.", "from_this_surface": [{"leaves_as": "Mo(g)", "its_unpaired_electrons_in_r²SCAN+rVV10": 6, "energy_eV": {"r²SCAN+rVV10": 6.59, "RPBE": 6.01, "rev-vdW-DF2": 7.26}, "methods_on_the_sign": "they agree", "bonds_cut": {"Mo–Mo": 4, "Mo–S": 2}, "atoms_tried": 2, "largest_move_of_the_rest_Å": 0.12, "doubts": ["Some of these results are doubtful; see the notes after them."], "notes_on_the_results": {"doubts": ["It's magnetic in r²SCAN+rVV10 (11.8 μB over all atoms) but hardly or not at all in RPBE, so that may be r²SCAN's known excess of magnetism."]}}], "from_the_starting_surface": [{"leaves_as": "Mo(g)", "its_unpaired_electrons_in_r²SCAN+rVV10": 6, "energy_eV": {"r²SCAN+rVV10": 6.42, "RPBE": 5.95, "rev-vdW-DF2": 7.12}, "methods_on_the_sign": "they agree", "bonds_cut": {"Mo–Mo": 6}, "atoms_tried": 3, "largest_move_of_the_rest_Å": 0.22, "doubts": ["Some of these results are doubtful; see the notes after them."], "notes_on_the_results": {"doubts": ["It's magnetic in r²SCAN+rVV10 (11.4 μB over all atoms) but hardly or not at all in RPBE, so that may be r²SCAN's known excess of magnetism."]}}]}, "the_modified_layer": {"about": "All in r²SCAN+rVV10, as means over each group. For the surface's own atoms, two numbers are the values before and after the modification. Bonds are judged by distance. A back bond joins two of the starting surface's atoms, other than H and terminal groups, and counts as broken once it's 25% longer or another atom has gone into it. ICOHP (more negative for a stronger covalent bond, and not a bond energy) and the bond order ICOBI come from our DFT code's own, still provisional projection, and compare only between bonds of the same elements. Bader's charges are left out where their basins are in doubt. Löwdin's depend on the projection, and show only trends.", "added_atoms": [{"atoms": "4 S, bonded to 5 Mo", "height_over_those_Å": 1.37, "Bader_charge_e": -1.08, "Löwdin_charge_e": -0.25, "S–Mo": {"length_Å": 2.491, "range_Å": [2.46, 2.61], "ICOHP_eV": -2.56, "ICOBI": 0.39}}], "lowest_and_highest_added_atom_over_the_starting_top_Å": [1.11, 1.11], "mean_distance_to_the_nearest_like_added_atom_Å": {"S": 4.45}, "the_surface's_atoms": [{"atoms": "4 Mo, bonded to 1 S of the added atoms", "rise_Å": -0.06, "Bader_charge_e": [0.05, 0.12], "change_of_Löwdin_charge_e": 0.0, "back_bonds_an_atom": {"before": 8.0, "kept": 8.0}, "kept_back_bonds": {"to": "Mo", "length_Å": [2.695, 2.708], "ICOHP_eV": [-2.1, -1.97], "ICOBI": [0.547, 0.487]}}, {"atoms": "8 Mo, bonded to 2 S of the added atoms", "rise_Å": 0.05, "Bader_charge_e": [-0.1, 0.37], "change_of_Löwdin_charge_e": 0.17, "size_of_the_Hirshfeld_moment_μB": [0, 0.08], "back_bonds_an_atom": {"before": 6.0, "kept": 6.0}, "kept_back_bonds": {"to": "Mo", "length_Å": [2.713, 2.844], "ICOHP_eV": [-2.18, -1.68], "ICOBI": [0.605, 0.455]}}], "broken_back_bonds_in_the_cell": 0, "the_cell's_net_and_summed_absolute_moments_μB": {"before": [6.67, 10.8], "after": [7.89, 12.1], "note": "9.2 of that last sum lies on the held atoms at the slab's back, and not in the modified layer."}}, "levels_eV": {"work_function_before_and_after": {"r²SCAN+rVV10": [4.15, 4.05], "RPBE": [3.91, 3.88], "rev-vdW-DF2": [4.36, 4.25]}, "its_change": {"r²SCAN+rVV10": -0.1, "RPBE": -0.02, "rev-vdW-DF2": -0.11}}, "other_structures": {"others_that_r²SCAN+rVV10_relaxed_to_within_0.01_to_0.2_eV_a_cell": 0}, "structure": {"about": "Relaxed in r²SCAN+rVV10, in Cartesian Å, and without its 32 deepest atoms.", "cell": [[8.893, 0.0, 0.0], [0.0, 8.893, 0.0], [0.0, 0.0, 29.0]], "added": ["S 4.45 4.45 12.41", "S 0.00 0.00 12.41", "S 0.00 4.45 12.41", "S 4.45 0.00 12.41"], "others": ["Mo 8.89 6.67 11.35", "Mo 2.22 0.00 11.35", "Mo 8.89 2.22 11.35", "Mo 2.22 4.45 11.35", "Mo 4.45 6.67 11.35", "Mo 6.67 0.00 11.35", "Mo 4.45 2.22 11.35", "Mo 6.67 4.45 11.35", "Mo 2.22 2.22 9.86", "Mo 2.22 6.67 9.86", "Mo 6.67 2.22 9.86", "Mo 6.67 6.67 9.86", "Mo 4.45 4.45 9.80", "Mo 0.00 0.00 9.80", "Mo 0.00 4.45 9.80", "Mo 4.45 0.00 9.80", "Mo 0.00 2.22 8.26", "Mo 2.22 4.45 8.26", "Mo 0.00 6.67 8.26", "Mo 2.22 0.00 8.26", "Mo 4.45 2.22 8.26", "Mo 6.67 4.45 8.26", "Mo 4.45 6.67 8.26", "Mo 6.67 0.00 8.26"]}, "notes_on_the_results": {"doubts": ["It's magnetic in r²SCAN+rVV10 (12.1 μB over all atoms) but hardly or not at all in RPBE, so that may be r²SCAN's known excess of magnetism.", "Of the starting surface: It's magnetic in r²SCAN+rVV10 (10.8 μB over all atoms) but hardly or not at all in RPBE, so that may be r²SCAN's known excess of magnetism."]}, "run_times": ["r²SCAN+rVV10 relaxation of the starting surface in our DFT code, with other functionals' single points (56 atoms): 2,791 s on 32 vCPUs (AMD EPYC).", "r²SCAN+rVV10 relaxations of a gas in our DFT code, with other functionals' single points, 5 runs (1 to 3 atoms): 29 to 924 s each on 8 vCPUs (AMD EPYC).", "r²SCAN+rVV10 relaxations with the treatment undone, in our DFT code (56 atoms): 1,173 s on 32 vCPUs (AMD EPYC).", "r²SCAN+rVV10 relaxations of the surfaces that products leave behind, in our DFT code, with other functionals' single points, 2 runs (55 to 59 atoms): 1,841 to 3,293 s each on 32 vCPUs (AMD EPYC, Intel Xeon).", "basin hopping on the learned potentials PET-MAD-XS and PET-MAD-S (1.6), 2 runs (60 atoms): 517 to 523 s each on 16 vCPUs (AMD EPYC, Intel Xeon).", "r²SCAN+rVV10 relaxations of a coverage's candidates in our DFT code, with other functionals' single points (60 atoms): 2,144 s on 32 vCPUs (AMD EPYC)."]}